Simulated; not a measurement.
{"formula": "CsTlI2Br6", "space_group": "P-1", "property": "electric field gradients and quadrupole couplings", "method": {"name": "r²SCAN+rVV10", "program": "dft", "known_error": "In our tests on 74 crystals, 83 quadrupole couplings of various elements lay typically 10% from the measured ones, and within 25% four times in five, though small ones can be far off."}, "notes": ["The gradients are for atoms at rest. Vzz is the tensor's principal value of largest size. A coupling is the size of eQVzz/h, for the isotope's tabulated quadrupole moment Q (Stone, IAEA, INDC(NDS)-0833, 2021). A site's number counts its element's sites in the structure's order.", "Spin–orbit coupling is left out, which can move the gradients at and beside Tl and I. In our tests it moved some heavy elements' by next to nothing, and Bi's in Bi₂Se₃ by over half.", "We haven't compared a gradient at Tl with measurement, so the known error doesn't cover it.", "The remaining notes are on the crystal's structure and ground state.", "The gap of a halide in r²SCAN+rVV10 is typically 25 to 35% too narrow, by our tests."], "caution": "The crystal's structure or ground state is in some doubt; see the notes after the results.", "values": {"sites": {"Cs": {"Vzz_1e21_V_per_m2": 4.79, "asymmetry": 0.71, "isotope": "133Cs", "quadrupole_coupling_size_MHz": 0.397, "highest_NQR_line_MHz": 0.081}, "Tl": {"Vzz_1e21_V_per_m2": -37.1, "asymmetry": 0.26}, "I": {"Vzz_1e21_V_per_m2": 165, "asymmetry": 0.01, "isotope": "127I", "quadrupole_coupling_size_MHz": 2747, "highest_NQR_line_MHz": 824}, "Br1": {"Vzz_1e21_V_per_m2": 54.1, "asymmetry": 0.04, "Vzz_axis": "towards a neighbouring Tl", "isotope": "79Br", "quadrupole_coupling_size_MHz": 404, "highest_NQR_line_MHz": 202}, "Br2": {"Vzz_1e21_V_per_m2": 41.1, "asymmetry": 0.61, "Vzz_axis": "towards a neighbouring I", "isotope": "79Br", "quadrupole_coupling_size_MHz": 307, "highest_NQR_line_MHz": 163}, "Br3": {"Vzz_1e21_V_per_m2": 39.4, "asymmetry": 0.61, "Vzz_axis": "towards a neighbouring I", "isotope": "79Br", "quadrupole_coupling_size_MHz": 294, "highest_NQR_line_MHz": 156}}}, "structure": {"cell": {"a": 7.111, "b": 7.501, "c": 8.501, "alpha": 76.55, "beta": 74.77, "gamma": 63.75}, "sites": [["Cs", "1a", 0, 0, 0], ["Tl", "1h", 0.5, 0.5, 0.5], ["I", "2i", 0.3792, 0.2857, 0.0622], ["Br", "2i", 0.1503, 0.7411, 0.3993], ["Br", "2i", 0.2239, 0.3699, 0.7831], ["Br", "2i", 0.4446, 0.8205, 0.6646]], "relaxed_in": "r²SCAN+rVV10", "starting_structure": "a calculated one from the Alexandria database"}, "ground_state": {"method": "r²SCAN+rVV10", "program": "dft", "energy_above_hull_meV_per_atom": 45, "magnetic_order": "none"}, "notes_on_the_results": {"notes": ["By Löwdin's projections, Br1's p orbital along the axis of Vzz holds 1.45 electrons, and the two across it 1.92 each on average; Br2's p orbital along the axis of Vzz holds 1.50 electrons, and the two across it 1.87 each on average; Br3's p orbital along the axis of Vzz holds 1.51 electrons, and the two across it 1.86 each on average. These counts move charge from anions to cations, so they compare only between sites with like neighbours, and to about 0.03 electron. In our tests such counts followed large changes of a gradient, but not always those of about 10%.", "The remaining notes are on the crystal's structure and ground state.", "Started from a learned potential's guess instead, DFT relaxes the crystal into another form, with space group P-1 and 37.13 Å³ per atom, which is 14 meV per atom lower, and which the energy above the hull doesn't count."]}, "run_times": {"this_property": ["r²SCAN+rVV10 single point with electric field gradients (10 atoms, 120 k-points): 21 s on 16 vCPUs (Intel Xeon).", "r²SCAN+rVV10 single point (10 atoms, 120 k-points): 27 s on 16 vCPUs (Intel Xeon).", "Together these used 13 vCPU-minutes."]}}